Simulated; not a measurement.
{"formula": "K4Mn3F10", "space_group": "I4/mmm", "property": "magnetic ground state among collinear orders", "method": {"name": "r²SCAN+U (U = 1.7 eV on Mn)", "program": "dft", "known_error": "On oxides and halides with a U in our tests, it told rightly whether a magnet has a net moment or is an antiferromagnet in 158 of 184, missed measured ordered moments by 0.3 μB on average, and gave an order to 10 of 11 that really have none. Its competing phases and elements may have used any of our builds. Put on one zero, their energies agreed within 0.13 meV per atom in nine of ten, but about one magnetic run in fifty ended in another state."}, "notes": ["The moments are spins alone, and a site's is that within a sphere whose radius is about 0.4 of its atom's shortest bond.", "A label such as Mn1 counts that element's sites, in the structure's order.", "In our tests on five chlorides and bromides, the gap in r²SCAN with a U was up to 1.5 eV too narrow. We have tested no fluoride, whose gap may be several eV too narrow."], "caution": "Some of these results are doubtful; see the notes after them.", "structure": {"cell": {"a": 4.192, "c": 29.895}, "sites": [["K", "4e", 0, 0, 0.2969], ["K", "4e", 0, 0, 0.4307], ["Mn", "2a", 0, 0, 0], ["Mn", "4e", 0, 0, 0.141], ["F", "4c", 0, 0.5, 0], ["F", "4e", 0, 0, 0.0703], ["F", "4e", 0, 0, 0.2108], ["F", "8g", 0, 0.5, 0.1394]], "relaxed_in": "r²SCAN+U (U = 1.7 eV on Mn)", "starting_structure": "a calculated one from the Alexandria database"}, "values": {"magnetic_order": "antiferromagnetic", "kind_of_order_is_decided_in_this_method": true, "net_moment_μB_per_formula_unit": 0.0, "site_moments_μB": {"Mn1": [4.23, -4.23], "Mn2": [4.22, -4.22], "F3": [0.03, -0.03]}, "list_of_orders": [{"order": "the ground state's order (spins opposed in all of the Mn1–Mn1 pairs at 4.19 Å, all of the Mn2–Mn2 pairs at 4.19 Å, all of the Mn1–Mn2 pairs at 4.22 Å and half of the Mn2–Mn2 pairs at 7.16 Å)", "energy_meV_per_magnetic_atom": -30}, {"order": "spins opposed in all of the Mn1–Mn1 pairs at 4.19 Å, all of the Mn2–Mn2 pairs at 4.19 Å, none of the Mn1–Mn2 pairs at 4.22 Å and half of the Mn2–Mn2 pairs at 7.16 Å", "energy_meV_per_magnetic_atom": -24}, {"order": "spins opposed in half of the Mn1–Mn1 pairs at 4.19 Å, half of the Mn2–Mn2 pairs at 4.19 Å, all of the Mn1–Mn2 pairs at 4.22 Å and half of the Mn2–Mn2 pairs at 7.16 Å", "energy_meV_per_magnetic_atom": -19.2}, {"order": "parallel spins", "energy_meV_per_magnetic_atom": 0}]}, "ground_state": {"method": "r²SCAN+U", "program": "dft", "energy_above_hull_meV_per_atom": 0}, "notes_on_the_results": {"notes": ["By their coarse meshes of k-points, the list's energies can be several meV off.", "Spins are opposed in all of the Mn1–Mn1 pairs at 4.19 Å and in all of the Mn2–Mn2 pairs at 4.19 Å. The pairs that F bridges at over 140° are Mn–F–Mn at 4.19 Å (177 to 180°) and 4.22 Å (180°), all opposed.", "This is the lowest state found from nine collinear starts. The list's distances and energies, per Mn, are from rougher runs with fewer k-points, on the structure relaxed from parallel spins. With the full k-points, and relaxed only where that promised a gain, this state lies 30 meV per Mn below parallel spins. Relaxing this order promised next to no gain, so its structure is the one to which the parallel start relaxed. The list leaves out further states, from −12.2 up."]}}